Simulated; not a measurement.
{"material": "amorphous Ga₀.₇Zr₀.₃O₁.₆₅ on SiGe", "family": "amorphous insulators on silicon, germanium and other cubic channels", "design": {"channel": "SiGe", "host": "Ga", "guest": "Zr", "share": 0.3, "nitrogen": 0}, "what": "one cell of amorphous Ga₀.₇Zr₀.₃O₁.₆₅", "formula": "Ga30Zr13O71", "method": "Quenched from the melt with the learned potential PET-MAD, which also gave the vibrations, and relaxed with its cell in r²SCAN (our DFT code). The gap with vibrations is from one snapshot, so its difference from the gap at rest is noisy. A gap is at Γ. It passes over one filled level for every 20 anions, and up to as many empty ones that are spread over fewer than ten atoms. The optical permittivity is from r²SCAN in VASP.", "check_against_measurements": {"summary": "This method failed its check, against internal photoemission from one group on 12 channels and photoemission from seven groups on silicon. Between channels, a change in the insulator's conduction edge over the channel's valence edge was 0.68 eV off (root mean square), where 0.5 was allowed and predicting no change gives 0.70. A change of insulator was 0.69 eV off for electrons, against 0.64, and 0.87 for holes, against 0.92. Without silica, both were about twice as far off as predicting no change. Against internal photoemission, the conduction edges of insulators other than silica lay 0.5 eV too low on silicon, on average, and 0.5 eV too high on germanium. Barriers for holes were 0.7 eV too high on average, and Al₂O₃'s and HfO₂'s on silicon 0.9 to 2.3 eV too high. Nine of the alloy channels weren't compared, SiGe among them. The channel's gap, which the barrier for electrons subtracts, is unchecked, as are the density, the permittivity and the bonds.", "properties": {}}, "caveats": ["By our own rule, a cell is partly crystallised if its cations' strongest Bragg peak is over half a perfect crystal's. Glassy ones have 0.15 to 0.4 of it, and some lie between.", "The hybrid's gaps of these glasses can miss those of real films by about 2 eV either way. Silica's is 9.9 eV against a measured 8.9 (Afanas'ev and Stesmans, 2000)."], "quench_ps": 13.8, "partly_crystallised": false, "density_g_cm3": 5.043, "optical_permittivity_zz": 3.652, "gap_ev": {"r2scan": 3.643, "hse06": 4.741, "dielectric_dependent_pbe0": 5.716, "dielectric_dependent_pbe0_with_vibrations": 5.46}, "cations": {"Ga": {"anions_around": 4.567, "median_bond_angstrom": 1.89}, "Zr": {"anions_around": 6.077, "median_bond_angstrom": 2.121}}, "largest_force_left_ev_angstrom": 0.015, "structure_from_learned_potential": {"lattice_angstrom": [[11.346, 0.0, 0.0], [0.0, 11.346, 0.0], [0.0, 0.0, 11.346]], "sites_fractional": [["Zr", 0.8147, 0.1027, 0.1103], ["Ga", 0.8464, 0.0719, 0.4077], ["Ga", 0.7079, 0.4865, 0.5367], ["Ga", 0.3854, 0.4182, 0.3197], ["Ga", 0.9, 0.2242, 0.8561], ["O", 0.3914, 0.1657, 0.5073], ["O", 0.9248, 0.8597, 0.5254], ["O", 0.6761, 0.4025, 0.2111], ["Ga", 0.3796, 0.2338, 0.0935], ["O", 0.4804, 0.5579, 0.0144], ["O", 0.0098, 0.1754, 0.1572], ["O", 0.7561, 0.5591, 0.3928], ["Ga", 0.9132, 0.4904, 0.3817], ["O", 0.6151, 0.7452, 0.3795], ["O", 0.3047, 0.4825, 0.1827], ["O", 0.2355, 0.4316, 0.8975], ["O", 0.5177, 0.9612, 0.2734], ["O", 0.2241, 0.6348, 0.3531], ["O", 0.8556, 0.1324, 0.5607], ["Ga", 0.9396, 0.535, 0.7178], ["O", 0.3865, 0.6246, 0.5601], ["Ga", 0.607, 0.5507, 0.899], ["Ga", 0.0905, 0.8631, 0.5067], ["Ga", 0.081, 0.2565, 0.0376], ["O", 0.6417, 0.1711, 0.0992], ["O", 0.0934, 0.5096, 0.6701], ["Zr", 0.1446, 0.3622, 0.7545], ["O", 0.3198, 0.8144, 0.1492], ["O", 0.9606, 0.3433, 0.442], ["Ga", 0.9531, 0.2609, 0.2962], ["O", 0.785, 0.7606, 0.2428], ["Zr", 0.1847, 0.7909, 0.0072], ["Ga", 0.8737, 0.3009, 0.5777], ["O", 0.5458, 0.09, 0.8708], ["O", 0.4836, 0.5544, 0.2829], ["O", 0.4995, 0.8174, 0.7083], ["O", 0.2512, 0.0397, 0.2656], ["Zr", 0.6588, 0.5749, 0.2355], ["O", 0.0579, 0.003, 0.7575], ["Zr", 0.5924, 0.2649, 0.846], ["O", 0.1885, 0.9898, 0.5358], ["Ga", 0.372, 0.9626, 0.1998], ["O", 0.0032, 0.1047, 0.369], ["Ga", 0.8712, 0.6838, 0.8974], ["Ga", 0.3926, 0.4535, 0.916], ["O", 0.7137, 0.7671, 0.5759], ["O", 0.9212, 0.4152, 0.2346], ["O", 0.6111, 0.0795, 0.5879], ["O", 0.7545, 0.1981, 0.7815], ["Ga", 0.5625, 0.038, 0.0289], ["Ga", 0.0935, 0.7037, 0.2995], ["O", 0.8816, 0.0717, 0.9469], ["O", 0.6913, 0.6851, 0.886], ["O", 0.0691, 0.2305, 0.8797], ["O", 0.8124, 0.9468, 0.7557], ["O", 0.6837, 0.4101, 0.9171], ["Ga", 0.3528, 0.0139, 0.5451], ["Zr", 0.4329, 0.9293, 0.8188], ["O", 0.2918, 0.8558, 0.8881], ["O", 0.229, 0.2847, 0.0892], ["O", 0.4814, 0.5122, 0.7956], ["O", 0.5306, 0.8826, 0.9627], ["O", 0.0423, 0.7251, 0.1471], ["O", 0.0967, 0.9542, 0.043], ["O", 0.7134, 0.3269, 0.5346], ["Zr", 0.2211, 0.58, 0.5258], ["O", 0.949, 0.3265, 0.724], ["O", 0.0813, 0.8625, 0.3421], ["Ga", 0.6602, 0.7964, 0.0039], ["Ga", 0.8388, 0.8226, 0.6624], ["Ga", 0.7481, 0.074, 0.6745], ["O", 0.471, 0.3816, 0.4803], ["O", 0.5982, 0.1724, 0.3812], ["O", 0.2427, 0.6246, 0.0335], ["O", 0.4085, 0.0716, 0.079], ["O", 0.4481, 0.3046, 0.9585], ["O", 0.7712, 0.5863, 0.0941], ["Ga", 0.9032, 0.8075, 0.1422], ["Zr", 0.9828, 0.9397, 0.8944], ["Ga", 0.1958, 0.4646, 0.0645], ["Zr", 0.8045, 0.7572, 0.4212], ["O", 0.3307, 0.0339, 0.7098], ["O", 0.2999, 0.4175, 0.6518], ["O", 0.1479, 0.7291, 0.567], ["Zr", 0.8581, 0.4417, 0.0529], ["O", 0.6883, 0.9484, 0.1058], ["O", 0.0432, 0.4198, 0.0466], ["O", 0.8976, 0.6953, 0.7353], ["O", 0.8517, 0.2709, 0.0118], ["O", 0.8357, 0.8144, 0.9919], ["O", 0.7369, 0.9496, 0.392], ["Ga", 0.3009, 0.2976, 0.5311], ["Ga", 0.6114, 0.2566, 0.2413], ["Ga", 0.5605, 0.2417, 0.5313], ["Zr", 0.5285, 0.7405, 0.5545], ["O", 0.4628, 0.9111, 0.4908], ["O", 0.5769, 0.7277, 0.14], ["O", 0.9072, 0.9637, 0.1864], ["O", 0.5936, 0.568, 0.6025], ["O", 0.8626, 0.4954, 0.5829], ["O", 0.1783, 0.2287, 0.6377], ["O", 0.5294, 0.306, 0.69], ["Ga", 0.6335, 0.8511, 0.2433], ["Ga", 0.1726, 0.0723, 0.679], ["O", 0.907, 0.5253, 0.8845], ["O", 0.0364, 0.767, 0.9072], ["Ga", 0.4618, 0.468, 0.6341], ["Zr", 0.3902, 0.6408, 0.1497], ["Ga", 0.5818, 0.0149, 0.427], ["Zr", 0.0851, 0.0134, 0.2348], ["O", 0.2494, 0.4033, 0.4182], ["O", 0.9638, 0.6446, 0.3857], ["O", 0.4476, 0.2905, 0.2302], ["O", 0.8064, 0.1802, 0.2805]]}, "structure_after_r2scan": {"lattice_angstrom": [[11.447, -0.201, -0.019], [-0.201, 11.19, 0.135], [-0.019, 0.135, 11.351]], "sites_fractional": [["Zr", 0.8174, 0.1031, 0.1155], ["Ga", 0.852, 0.0728, 0.4134], ["Ga", 0.7003, 0.4856, 0.5386], ["Ga", 0.3943, 0.414, 0.3193], ["Ga", 0.8909, 0.2288, 0.8618], ["O", 0.39, 0.1697, 0.5063], ["O", 0.9259, 0.8633, 0.5306], ["O", 0.698, 0.405, 0.1908], ["Ga", 0.3846, 0.2323, 0.0884], ["O", 0.479, 0.5562, 0.998], ["O", 0.0108, 0.1799, 0.1606], ["O", 0.7502, 0.5551, 0.3923], ["Ga", 0.9101, 0.4939, 0.4009], ["O", 0.6141, 0.7488, 0.383], ["O", 0.3101, 0.4888, 0.1887], ["O", 0.23, 0.4274, 0.8951], ["O", 0.5214, 0.9597, 0.2705], ["O", 0.194, 0.6135, 0.364], ["O", 0.853, 0.13, 0.5652], ["Ga", 0.9364, 0.5336, 0.7239], ["O", 0.3885, 0.6229, 0.5463], ["Ga", 0.5936, 0.5584, 0.8703], ["Ga", 0.0892, 0.8621, 0.5107], ["Ga", 0.0885, 0.2538, 0.0375], ["O", 0.6462, 0.1684, 0.0999], ["O", 0.0889, 0.5099, 0.6719], ["Zr", 0.1387, 0.3588, 0.7538], ["O", 0.326, 0.8079, 0.1543], ["O", 0.9609, 0.3439, 0.4544], ["Ga", 0.962, 0.2656, 0.3054], ["O", 0.7814, 0.7587, 0.2468], ["Zr", 0.1839, 0.79, 0.0134], ["Ga", 0.8671, 0.2984, 0.5844], ["O", 0.5439, 0.0851, 0.8694], ["O", 0.4992, 0.551, 0.267], ["O", 0.4957, 0.8154, 0.7088], ["O", 0.2532, 0.0365, 0.2626], ["Zr", 0.6705, 0.5772, 0.228], ["O", 0.0575, 0.9912, 0.7595], ["Zr", 0.5865, 0.2654, 0.8315], ["O", 0.1911, 0.9905, 0.536], ["Ga", 0.3733, 0.9597, 0.2027], ["O", 0.008, 0.1074, 0.3731], ["Ga", 0.8622, 0.674, 0.9076], ["Ga", 0.387, 0.4495, 0.9036], ["O", 0.7139, 0.7708, 0.5809], ["O", 0.9326, 0.425, 0.2504], ["O", 0.6076, 0.0797, 0.5852], ["O", 0.7491, 0.1979, 0.7798], ["Ga", 0.5629, 0.0367, 0.0291], ["Ga", 0.0834, 0.7038, 0.306], ["O", 0.8808, 0.0752, 0.9516], ["O", 0.6902, 0.6882, 0.8835], ["O", 0.0628, 0.2305, 0.8822], ["O", 0.8063, 0.9463, 0.7598], ["O", 0.6655, 0.4173, 0.8803], ["Ga", 0.3553, 0.0126, 0.5455], ["Zr", 0.4336, 0.9264, 0.8198], ["O", 0.2902, 0.8586, 0.8938], ["O", 0.2361, 0.2833, 0.0897], ["O", 0.4593, 0.5247, 0.7794], ["O", 0.5288, 0.8774, 0.9654], ["O", 0.0403, 0.7248, 0.1521], ["O", 0.1022, 0.9607, 0.0473], ["O", 0.7113, 0.3245, 0.5405], ["Zr", 0.2167, 0.5802, 0.5331], ["O", 0.944, 0.3296, 0.728], ["O", 0.0832, 0.864, 0.3462], ["Ga", 0.6643, 0.802, 0.998], ["Ga", 0.8404, 0.8234, 0.6698], ["Ga", 0.7408, 0.0709, 0.6767], ["O", 0.4879, 0.394, 0.4677], ["O", 0.5971, 0.1774, 0.3757], ["O", 0.2474, 0.6245, 0.0291], ["O", 0.4113, 0.0695, 0.0785], ["O", 0.4441, 0.3007, 0.9462], ["O", 0.7987, 0.5994, 0.0891], ["Ga", 0.8996, 0.7989, 0.1421], ["Zr", 0.9843, 0.9422, 0.9054], ["Ga", 0.2037, 0.4639, 0.0694], ["Zr", 0.8003, 0.7612, 0.427], ["O", 0.3333, 0.0321, 0.7096], ["O", 0.2914, 0.4151, 0.6415], ["O", 0.1556, 0.7329, 0.5741], ["Zr", 0.8736, 0.4422, 0.074], ["O", 0.6908, 0.948, 0.1039], ["O", 0.0513, 0.416, 0.0584], ["O", 0.8967, 0.6947, 0.745], ["O", 0.8446, 0.2792, 0.0119], ["O", 0.8375, 0.8181, 0.9895], ["O", 0.7383, 0.9523, 0.3925], ["Ga", 0.2843, 0.2861, 0.5308], ["Ga", 0.6179, 0.261, 0.2329], ["Ga", 0.5551, 0.2442, 0.5242], ["Zr", 0.5291, 0.7423, 0.5554], ["O", 0.4609, 0.9119, 0.4881], ["O", 0.5867, 0.7242, 0.1343], ["O", 0.9105, 0.9591, 0.1856], ["O", 0.5951, 0.5704, 0.6089], ["O", 0.8576, 0.5019, 0.5845], ["O", 0.1709, 0.2207, 0.6424], ["O", 0.5162, 0.3082, 0.6798], ["Ga", 0.6336, 0.8499, 0.2424], ["Ga", 0.1753, 0.0609, 0.683], ["O", 0.9088, 0.5185, 0.8912], ["O", 0.0368, 0.7695, 0.9176], ["Ga", 0.4555, 0.469, 0.621], ["Zr", 0.4039, 0.6399, 0.1348], ["Ga", 0.5843, 0.0165, 0.4234], ["Zr", 0.086, 0.0165, 0.2359], ["O", 0.256, 0.3856, 0.4079], ["O", 0.9524, 0.6544, 0.3959], ["O", 0.4584, 0.2968, 0.2184], ["O", 0.814, 0.1829, 0.2836]]}, "run_times": ["r²SCAN and HSE06 on the channel's crystal in our DFT code (8 atoms): 40 s on 16 vCPUs (AMD EPYC).", "melt, quench and vibrations of the glass with PET-MAD, 6 runs (114 atoms): 2,698 to 2,878 s each on 4 vCPUs (AMD EPYC).", "r²SCAN relaxation of the glass in our DFT code, 6 runs (114 atoms): 90 to 799 s each on 16 vCPUs (AMD EPYC, Intel Xeon).", "levels of the glass in our DFT code, once with HSE06 and twice with dielectric-dependent PBE0, 6 runs (114 atoms): 331 to 737 s each on 16 vCPUs (AMD EPYC, Intel Xeon).", "melt and quench of the insulator on the channel with PET-MAD, 10 runs (234 atoms): 567 to 1,895 s each on 16 vCPUs (AMD EPYC, Intel Xeon).", "r²SCAN relaxation of the stack in our DFT code, 10 runs (234 atoms): 192 to 369 s each on 16 vCPUs (AMD EPYC, Intel Xeon)."]}